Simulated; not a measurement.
{"formula": "C2H15MgNO11S", "space_group": "P-1", "property": "spin–orbit splittings at the band edges", "method": {"name": "r²SCAN with spin–orbit coupling", "program": "dft", "known_error": "In our tests on 11 semiconductors with no atom heavier than tellurium, r²SCAN's split-off energies were typically 5% under the measured ones (in Carrier and Wei, arXiv:cond-mat/0403409), while its gaps are usually too narrow, and its spin splittings have had only one test against measurement (Sakano et al., arXiv:1205.3005)."}, "notes": ["The bands, and so the gap, were made self-consistent with spin–orbit coupling, with no atom moved.", "The crystal has an inversion, which with time reversal keeps every level twofold, so no band's spins are split.", "Coordinates of k are in the reciprocal axes of the conventional cell.", "The remaining notes are on the crystal's structure and ground state.", "In a crystal of molecules, the gap in r²SCAN+rVV10 was typically 35 to 45% narrower than by G₀W₀ in our tests."], "structure": {"cell": {"a": 5.967, "b": 6.666, "c": 12.956, "alpha": 85.16, "beta": 83.12, "gamma": 83.23}, "sites": [["N", "2i", 0.101, 0.4991, 0.1563], ["H", "2i", 0.06, 0.1391, 0.4101], ["H", "2i", 0.0651, 0.032, 0.7906], ["H", "2i", 0.1408, 0.4489, 0.0824], ["H", "2i", 0.1611, 0.6363, 0.1586], ["H", "2i", 0.1903, 0.0133, 0.1789], ["H", "2i", 0.1914, 0.754, 0.6028], ["H", "2i", 0.1901, 0.4303, 0.739], ["H", "2i", 0.1864, 0.3955, 0.205], ["H", "2i", 0.2022, 0.6366, 0.814], ["H", "2i", 0.2569, 0.7411, 0.3716], ["H", "2i", 0.2845, 0.2341, 0.6049], ["H", "2i", 0.3392, 0.5133, 0.3545], ["H", "2i", 0.399, 0.7839, 0.0192], ["H", "2i", 0.4006, 0.3021, 0.4949], ["H", "2i", 0.4133, 0.8559, 0.8996], ["Mg", "1a", 0, 0, 0], ["Mg", "1g", 0, 0.5, 0.5], ["C", "2i", 0.1476, 0.4859, 0.8162], ["C", "2i", 0.2721, 0.3498, 0.896], ["O", "2i", 0.0406, 0.7348, 0.5855], ["O", "2i", 0.0633, 0.9561, 0.1543], ["O", "2i", 0.154, 0.2745, 0.975], ["O", "2i", 0.2034, 0.608, 0.3684], ["O", "2i", 0.2885, 0.3478, 0.5517], ["O", "2i", 0.2974, 0.0451, 0.7023], ["O", "2i", 0.3062, 0.8367, 0.9618], ["O", "2i", 0.3222, 0.977, 0.3882], ["O", "2i", 0.3915, 0.1487, 0.2162], ["O", "2i", 0.4826, 0.3269, 0.879], ["O", "2i", 0.4699, 0.7284, 0.636], ["S", "2i", 0.4859, 0.0866, 0.3168]], "relaxed_in": "r²SCAN+rVV10", "starting_structure": "a measured one from the Crystallography Open Database"}, "values": {"r²SCAN_gap_without_the_coupling_eV": 5.96, "r²SCAN_gap_with_the_coupling_eV": 5.96, "valence_top_at": "near k = (−0.17, 0.42, 0.33)", "conduction_bottom_at": "zone-boundary point k = (0, 0.5, 0)", "valence_spin_splitting_meV": 0, "valence_spin_splitting_coefficient_α_eV_Å": 0, "conduction_spin_splitting_meV": 0, "conduction_spin_splitting_coefficient_α_eV_Å": 0}, "ground_state": {"method": "r²SCAN+rVV10", "program": "dft", "energy_above_hull_meV_per_atom": 35, "magnetic_order": "none"}, "notes_on_the_results": {"notes": ["Without the coupling, neither edge is a threefold level that lies clear of the other bands, so no split-off energy is given.", "The remaining notes are on the crystal's structure and ground state.", "Its volume ends 5% smaller than in the measured structure from which it began. The calculation leaves out thermal and zero-point expansion."]}, "run_times": {"this_property": ["r²SCAN single point, 2 runs (62 atoms): 5 s (24 k-points) and 31 s (96 k-points) on 16 vCPUs.", "r²SCAN single point with band energies, 2 runs (62 atoms, 24 k-points): 15 s (bands at 84 k-points) and 21 s (bands at 38 k-points) on 16 vCPUs.", "r²SCAN+SOC single point with band energies (62 atoms, 24 k-points, with a search for the band edges over many further k-points): 24 s on 16 vCPUs (AMD EPYC).", "Together these used 26 vCPU-minutes."]}}